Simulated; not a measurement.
{"formula": "Li4VTe3O12", "space_group": "P2", "property": "relaxed structure and formation energy", "method": {"name": "r²SCAN", "program": "our DFT code", "known_error": "On oxides and halides in our tests, it missed measured formation enthalpies by 0.07 eV per atom and volumes by 1% on average. Its competing phases and elements may have used any of our builds. Put on one zero, their energies agreed within 0.13 meV per atom in nine of ten, but about one magnetic run in fifty ended in another state."}, "notes": ["A learned potential took the relaxation's first steps, and DFT finished it. No distortion of lower symmetry was looked for, except any that an order of spins or orbitals brings, so the crystal may be unstable against one.", "The values with spin–orbit coupling rest on a further run, with no atom moved and the spins started along c. All the others leave it out. In our tests on six compounds, our DFT code and VASP differed by 0.01 eV per atom on average in the coupling's effect on the formation energy.", "The hull is built from a list of measured and predicted phases of these elements, in the same method. Most of those were relaxed by a learned potential and then loosely by DFT, which in a few left the potential's cell as it was.", "In our tests the cohesive energies of 22 transition metals missed by 0.4 eV per atom on average, and a compound carries its elements' errors in proportion.", "A label such as Li1 counts that element's sites, in the structure's order.", "The formation energy is relative to bcc Li, bcc V, trigonal Te and O₂ molecules.", "The relaxed crystal is itself among the listed phases, one from the Materials Project.", "Its gap is called direct or indirect in the zone of the magnetic cell, which is twice as large as the crystal's primitive cell and folds its bands.", "r²SCAN can choose the wrong magnetic order, or give one to a crystal that really has none."], "caution": "Some of these results are doubtful; see the notes after them.", "values": {"formation_energy_eV_per_atom": -1.685, "energy_above_hull_meV_per_atom": 71, "cohesive_energy_eV_per_atom": 4.28, "band_gap_eV": 0.8, "gap_is_direct": false, "least_direct_gap_eV": 0.86, "density_g_per_cm3": 4.9, "volume_Å3_per_atom": 11.07, "magnetic_order": "antiferromagnetic", "kind_of_order_is_decided_in_this_method": true, "net_moment_μB_per_formula_unit": 0.0, "formation_energy_with_spin_orbit_eV_per_atom": -1.674, "band_gap_with_spin_orbit_eV": 0.8, "dimensions_of_bonding": 3, "is_polar": true, "nearest_neighbours_Å": {"Te–O": 1.89, "Li–O": 1.94, "V–O": 1.94}, "neighbours": {"Li1": "6 O (2 at 1.94, 2 at 2.08 and 2 at 2.68 Å)", "Li2": "6 O (2 at 1.97, 2 at 2.19 and 2 at 2.37 Å) [LiO₆ octahedron, uneven bonds, angles 73 to 111°]", "Li3": "4 O (2 at 1.94 and 2 at 2.18 Å, the nearest two 138° apart) [LiO₄, with angles of 92, 103, 136 and 138°]", "Li4": "8 O (2 at 1.95, 2 at 2.22 and 4 at 2.65 to 2.74 Å, the nearest two 143° apart) and 2 Li at 2.73 Å", "V": "6 O (4 at 1.94 and 2 at 1.95 Å) [VO₆ octahedron, angles 80 to 97°]", "Te1 and Te2": "6 O at 1.89 to 1.97 Å [TeO₆ octahedron, angles 79 to 101°]", "Te3": "6 O (2 at 2.06, 2 at 2.07 and 2 at 2.41 Å)", "O1": "2 Li at 1.95 and 2.19 Å, 1 V at 1.95 Å and 1 Te at 1.97 Å", "O2": "3 Li (1 at 1.94, 1 at 2.68 and 1 at 2.74 Å), 1 V at 1.94 Å and 1 Te at 1.95 Å", "O3": "2 Te at 1.89 and 2.41 Å and 2 Li at 2.08 and 2.18 Å", "O4": "1 Te at 1.91 Å, 1 V at 1.94 Å (Te–O–V 136°) and 2 Li at 2.22 and 2.37 Å", "O5": "1 Li at 1.94 Å and 2 Te at 1.94 and 2.07 Å", "O6": "2 Te at 1.95 and 2.06 Å and 2 Li at 1.97 and 2.65 Å"}, "shortest_distances_of_other_pairs_Å": {"Li–V": 3.07}, "lowest_mixture_of_other_formulas": [{"formula": "Li2TeO4", "space_group": "P4_122", "share_of_atoms": 0.525, "formation_energy_eV_per_atom": -1.68, "structure_is_from": "the Materials Project"}, {"formula": "LiVO2(TeO3)", "space_group": "P2_12_12_1", "share_of_atoms": 0.4, "formation_energy_eV_per_atom": -1.987, "structure_is_from": "the Materials Project"}, {"formula": "TeO2", "space_group": "P4_32_12", "share_of_atoms": 0.075, "formation_energy_eV_per_atom": -1.056, "structure_is_from": "the Materials Project"}], "energy_above_that_mixture_meV_per_atom": 71}, "structure": {"cell": {"a": 4.961, "b": 8.752, "c": 5.117, "beta": 94.59}, "sites": [["Li", "1a", 0, 0, 0], ["Li", "1b", 0, 0.3951, 0.5], ["Li", "1c", 0.5, 0.8191, 0], ["Li", "1d", 0.5, 0.5265, 0.5], ["V", "1a", 0, 0.5885, 0], ["Te", "1b", 0, 0.7659, 0.5], ["Te", "1c", 0.5, 0.2943, 0], ["Te", "1d", 0.5, 0.0922, 0.5], ["O", "2e", 0.1947, 0.5963, 0.6845], ["O", "2e", 0.2152, 0.7396, 0.2001], ["O", "2e", 0.2102, 0.9121, 0.6977], ["O", "2e", 0.265, 0.4406, 0.1418], ["O", "2e", 0.282, 0.1357, 0.1454], ["O", "2e", 0.294, 0.2677, 0.6627]], "relaxed_in": "r²SCAN", "before_relaxation": {"source": "a calculated one from the Alexandria database", "space_group": "P2", "cell": {"a": 5.05, "b": 8.798, "c": 5.207, "beta": 93.45}, "sites": [["Li", "1a", 0, 0, 0], ["Li", "1b", 0, 0.3965, 0.5], ["Li", "1c", 0.5, 0.8278, 0], ["Li", "1d", 0.5, 0.5159, 0.5], ["V", "1a", 0, 0.5908, 0], ["Te", "1b", 0, 0.769, 0.5], ["Te", "1c", 0.5, 0.2952, 0], ["Te", "1d", 0.5, 0.0929, 0.5], ["O", "2e", 0.1937, 0.5992, 0.6807], ["O", "2e", 0.2099, 0.7477, 0.1945], ["O", "2e", 0.2167, 0.9173, 0.6863], ["O", "2e", 0.2638, 0.4436, 0.1439], ["O", "2e", 0.2843, 0.1342, 0.1478], ["O", "2e", 0.2972, 0.2736, 0.6676]]}}, "notes_on_the_results": {"notes": ["Through its 4 to 8 O, each Li shares faces with 0 to 2 Li, edges with 0 to 2 Li, 0 to 2 V and 0 to 5 Te, and corners with 0 to 4 Li, 0 to 2 V and 0 to 6 Te. Through its 6 O, V shares edges with 5 Li and 2 Te, and corners with 4 Li and 2 Te. Through its 6 O, Te1 shares edges with 5 Li and 2 V, and corners with 4 Li and 2 Te (Te–O–Te 123°). Through its 6 O, Te2 shares edges with 2 Li and 2 Te, and corners with 6 Li and 2 V. Through its 6 O, Te3 shares edges with 1 Li and 2 Te, and corners with 8 Li and 2 Te (Te–O–Te 123°).", "Another structure of this formula, one from the Materials Project in space group P1, lies 6 meV per atom below the crystal. That structure has a formation energy of −1.691 eV per atom and 11.1 Å³ per atom, and is listed with 20 atoms in its primitive cell. On its own mesh of k-points, that structure's gap is 1.1 eV in r²SCAN (a full calculation may find another magnetic order, and a gap that differs by about 1 eV).", "Without a U, the gap in r²SCAN of a compound with moments on an open d shell can be several times too narrow."]}, "run_times": {"relaxation_and_ground_state": ["The learned potential PET-OMat, first guess at the structure, which DFT may not use (20 atoms): 7 s on 4 vCPUs (AMD EPYC).", "Our DFT code, r²SCAN single point, 3 runs (20 atoms): from 20 s (60 k-points, light settings) to 36 s (60 k-points, spin-polarised, light settings) on 4 vCPUs (Intel Xeon), summing to 89 s.", "Our DFT code, r²SCAN single point, 15 runs (spin-polarised): from 8 s (40 atoms, 36 k-points, light settings) to 37 s (20 atoms, 72 k-points, light settings) on 16 vCPUs, summing to 5.2 min.", "Our DFT code, r²SCAN relaxation (20 atoms, 90 k-points, spin-polarised, 10 steps): 62 s on 16 vCPUs (Intel Xeon).", "Our DFT code, r²SCAN single point with band energies, 3 runs (40 atoms, spin-polarised): from 34 s (32 k-points, bands at 10 k-points) to 2.1 min (90 k-points, bands at 32 k-points) on 16 vCPUs (Intel Xeon), summing to 4.8 min.", "Our DFT code, r²SCAN+SOC single point with band energies (40 atoms, 32 k-points, bands at 10 k-points): 1.8 min on 16 vCPUs (Intel Xeon).", "Together these used 3.5 vCPU-hours."]}}